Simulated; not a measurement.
{"formula": "Cu3VTe2S2", "space_group": "Cmm2", "property": "band gap", "method": {"name": "HSE06, without phonons or spin–orbit coupling, but for the values that name the coupling", "program": "dft", "known_error": "In our tests on nine compounds of Cu with an early transition metal, HSE06 was usually too wide, by 0.3 eV on average, and in two such oxides of Ag it was within 0.25."}, "notes": ["The change that spin–orbit coupling makes to the gap is from HSE06 made self-consistent with it.", "Coordinates of k are in the reciprocal axes of the conventional cell."], "structure": {"cell": {"a": 7.799, "b": 8.202, "c": 5.62}, "sites": [["Cu", "2a", 0, 0, 0], ["Cu", "4c", 0.25, 0.25, 0.4624], ["V", "2a", 0, 0, 0.4808], ["Te", "4d", 0.2679, 0, 0.7401], ["S", "4e", 0, 0.2193, 0.2539]], "relaxed_in": "r²SCAN", "starting_structure": "a calculated one, made by putting other elements into a structure from the Materials Project or the Crystallography Open Database and relaxing it with the learned potential PET-OMat"}, "values": {"band_gap_eV": 1.28, "gap_type": "indirect", "valence_top_at": "zone-boundary point k = (0, 1, 0.5)", "conduction_bottom_at": "zone-boundary point k = (0.5, 0.5, 0.5)", "least_direct_gap_eV": 1.59, "least_direct_gap_at": "zone-boundary point k = (0, 1, 0)", "band_gap_with_spin_orbit_eV": 1.2, "least_direct_gap_with_spin_orbit_eV": 1.59}, "ground_state": {"method": "r²SCAN", "program": "dft", "energy_above_hull_meV_per_atom": 5, "band_gap_eV": 0.69, "band_gap_with_spin_orbit_eV": 0.63, "magnetic_order": "none"}, "run_times": {"this_property": ["HSE06 single point with band energies, 2 runs (8 atoms): 21 s (3×3×3 k-mesh, bands at 4 k-points) and 43 s (108 k-points, bands at 5 k-points) on 16 vCPUs (AMD EPYC).", "HSE06+SOC single point with band energies (8 atoms, 3×3×3 k-mesh, bands at 4 k-points): 2.1 min on 16 vCPUs (AMD EPYC).", "Together these used 51 vCPU-minutes."]}}